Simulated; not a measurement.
{"formula": "LaScSi", "space_group": "I4/mmm", "property": "pair of antisites", "of": {"defect": "La and Sc on each other's sites", "charge": 0}, "method": {"name": "r²SCAN supercell, relaxed in a fixed cell", "program": "dft", "known_error": "It wasn't checked against measurement; in our tests larger cells changed it by up to 0.52 eV, and may change it by more where the two atoms aren't neighbours or leave their sites."}, "notes": ["Two nearby atoms of unlike elements, from among La, Sc and Si, were exchanged in a ferromagnetic supercell of 54 atoms that repeats every 12.3 Å, and all atoms were relaxed in the fixed cell.", "The remaining notes are on the crystal's structure and ground state.", "r²SCAN can give a metal moments that are too large, or that the real one lacks, and can choose the wrong order."], "values": {"energy_to_exchange_two_nearby_atoms_eV": 1.65}, "structure": {"cell": {"a": 4.352, "c": 16.28}, "sites": [["La", "4e", 0, 0, 0.177], ["Sc", "4c", 0, 0.5, 0], ["Si", "4e", 0, 0, 0.3826]], "relaxed_in": "r²SCAN", "starting_structure": "a calculated one from the Materials Project"}, "ground_state": {"method": "r²SCAN", "program": "dft", "energy_above_hull_meV_per_atom": 0, "magnetic_order": "ferromagnetic"}, "notes_on_the_results": {"notes": ["The cheapest pair that stays exchanged is La–Sc (3.61 Å), whose exchange takes 1.65 eV.", "The mean distance to the atoms that were nearest to each site goes from 3.41 to 3.33 Å with Sc on La's site (1 La, 3 Sc and 5 Si, which end at 3.05 to 3.55 Å) and from 2.99 to 3.08 Å with La on Sc's site (4 Sc and 4 Si).", "The exchanged atoms' moments: Sc +0.4 μB, against +0.2 on its own site. Each is counted in a sphere whose size follows the atom's shortest bond, so part of a change can come from that.", "A learned potential (PET-OMat) gave DFT its first guesses, and found no other low minimum by pushing the atoms around this pair, leaving aside any in which it goes back. Also relaxed: La–Si (5.70 Å) from a pushed guess, 3.90 eV higher; La–Si (5.49 Å) from its first guess, 4.02 eV higher; La–Si (5.49 Å) from a pushed guess, 4.08 eV higher; La–Si (5.70 Å) from its first guess, 4.08 eV higher. Part of that comparison is only on the relaxation's coarser k-points. La–Si (3.35 Å) and La–Si (3.23 Å) don't count, since on relaxing one of the two atoms goes back to its own site. A further pair was relaxed only with that potential, which puts Sc–Si (2.90 Å) higher, though it can misrank them."]}, "run_times": {"this_property": ["The learned potential PET-OMat, relaxations of a supercell with an antisite pair, 2 runs (54 atoms): 43 s (4 defect positions) and 51 s (2 defect positions) on 16 vCPUs.", "r²SCAN relaxation in a fixed cell, 9 runs (54 atoms, 16 k-points, spin-polarised): from 1.9 min (4 steps) to 13 min (22 steps) on 16 vCPUs (AMD EPYC), summing to 44 min.", "r²SCAN single point, 5 runs (spin-polarised): from 11 s (6 atoms, 1,125 k-points) to 11 min (54 atoms, 5×5×5 k-mesh) on 16 vCPUs (AMD EPYC), summing to 24 min.", "r²SCAN single point (6 atoms, 144 k-points, spin-polarised): 13 s on 4 vCPUs (AMD EPYC).", "r²SCAN single point (54 atoms, 5×5×5 k-mesh, spin-polarised): 11 min on 32 vCPUs (AMD EPYC).", "Together these used 25 vCPU-hours.", "Its runs, timed or not, include those on the perfect crystal."]}}